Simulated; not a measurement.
{"formula": "Sc2FeNiC", "space_group": "P4/mmm", "property": "Bader charges", "method": {"name": "r²SCAN, with Bader's analysis of the density", "program": "our DFT code", "known_error": "In our tests on over 100 crystals, our DFT code's and VASP's mean charges of an element differed by 0.01 e in the median, and by about 0.3 e at most, in perchlorates, where our DFT code's match a calculation with all the electrons."}, "notes": ["A Bader charge is not an oxidation state: in a salt it's usually smaller, and in an alloy it also counts how the atoms share the space.", "Our own script averages the atoms' charges, and gives any maximum of the density on a bond between two like atoms of a non-metal or metalloid to those atoms.", "Electrons between the atoms, as in an electride, count as an atom's unless the density has a maximum there.", "The remaining notes are on the crystal's structure and ground state.", "r²SCAN puts the magnetic metals Cr, Fe and Co too low in energy beside many of their compounds, so one that has been made can seem unstable, most of all where that element is among its competing phases.", "r²SCAN can give a metal moments that are too large, or that the real one lacks, and can choose the wrong order."], "structure": {"cell": {"a": 4.511, "c": 3.604}, "sites": [["Sc", "2e", 0, 0.5, 0.5], ["Fe", "1a", 0, 0, 0], ["Ni", "1c", 0.5, 0.5, 0], ["C", "1b", 0, 0, 0.5]], "relaxed_in": "r²SCAN", "starting_structure": "a calculated one from the Alexandria database"}, "values": {"mean_charges_e": {"Sc": 1.6, "Fe": -0.01, "Ni": -1.35, "C": -1.85}, "mean_basin_volumes_Å3": {"Sc": 10.8, "Fe": 15.5, "Ni": 23.5, "C": 12.7}}, "ground_state": {"method": "r²SCAN", "program": "our DFT code", "energy_above_hull_meV_per_atom": 153, "magnetic_order": "antiferromagnetic"}, "run_times": {"this_property": ["Our DFT code, r²SCAN single point with Bader charges (10 atoms, 640 k-points, spin-polarised): 26 s on 16 vCPUs (Intel Xeon)."]}}